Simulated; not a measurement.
{"formula": "Sc3Ru3GeSi2", "space_group": "P-62m", "property": "relaxed structure and formation energy", "method": {"name": "r²SCAN", "program": "dft", "known_error": "On alloys and other crystals with few anions or none in our tests, it missed measured formation enthalpies by 0.05 eV per atom and volumes by 1.5% on average. Its competing phases and elements may have used any of our builds. Put on one zero, their energies agreed within 0.13 meV per atom in nine of ten, but about one magnetic run in fifty ended in another state."}, "notes": ["A learned potential took the relaxation's first steps, and DFT finished it. No distortion of lower symmetry was looked for, except any that an order of spins or orbitals brings, so the crystal may be unstable against one.", "The hull is built from a list of measured and predicted phases of these elements, in the same method. Most of those were relaxed by a learned potential and then loosely by DFT, which in a few left the potential's cell as it was.", "In our tests the cohesive energies of 22 transition metals missed by 0.4 eV per atom on average, and a compound carries its elements' errors in proportion.", "The states at the Fermi level are averaged over about 0.1 eV.", "Our list of phases has no other structure of this formula, so none was compared."], "values": {"formation_energy_eV_per_atom": -0.865, "energy_above_hull_meV_per_atom": 97, "cohesive_energy_eV_per_atom": 5.77, "band_gap_eV": 0.0, "states_at_fermi_level_per_eV_per_atom": 0.3, "unenhanced_sommerfeld_coefficient_mJ_per_K2_per_mol_of_atoms": 0.7, "density_g_per_cm3": 6.65, "volume_Å3_per_atom": 15.72, "magnetic_order": "none", "dimensions_of_bonding": 3, "is_polar": false, "nearest_neighbours_Å": {"Ru–Ge": 2.47, "Ru–Si": 2.6, "Sc–Si": 2.71}, "neighbours": {"Sc": "4 Si at 2.71 Å, 1 Ge at 2.78 Å, 6 Ru (2 at 2.90 and 4 at 2.99 Å) and 2 Sc at 3.44 Å", "Ru": "2 Ge at 2.47 Å, 2 Si at 2.60 Å, 6 Sc (2 at 2.90 and 4 at 2.99 Å) and 2 Ru at 3.07 Å", "Ge": "6 Ru at 2.47 Å and 3 Sc at 2.78 Å", "Si": "3 Ru at 2.60 Å and 6 Sc at 2.71 Å"}, "shortest_distances_of_other_pairs_Å": {"Ge–Ge": 3.44, "Si–Si": 3.44}, "lowest_mixture_of_other_formulas": [{"formula": "ScRuSi", "space_group": "P-62m", "share_of_atoms": 0.5, "formation_energy_eV_per_atom": -0.969, "structure_is_from": "the Materials Project"}, {"formula": "Sc3Ru3Ge2Si", "space_group": "P-62m", "share_of_atoms": 0.5, "formation_energy_eV_per_atom": -0.956, "structure_is_from": "OQMD"}], "energy_above_that_mixture_meV_per_atom": 97}, "structure": {"cell": {"a": 6.888, "c": 3.443}, "sites": [["Sc", "3f", 0.404, 0, 0], ["Ru", "3g", 0.7425, 0, 0.5], ["Ge", "1a", 0, 0, 0], ["Si", "2d", "1/3", "2/3", 0.5]], "relaxed_in": "r²SCAN", "before_relaxation": {"source": "a calculated one from the Open Quantum Materials Database", "space_group": "P-62m", "cell": {"a": 6.901, "c": 3.479}, "sites": [["Sc", "3f", 0.4057, 0, 0], ["Ru", "3g", 0.7417, 0, 0.5], ["Ge", "1a", 0, 0, 0], ["Si", "2d", "1/3", "2/3", 0.5]]}}, "notes_on_the_results": {"notes": ["The formation energy is relative to hcp Sc (ferromagnetic in r²SCAN, unlike the real metal; the moments lower that metal by about 40 meV per Sc atom), hcp Ru, diamond Ge and diamond Si.", "No lower state came from starting with parallel spins. The relaxation ended with a net 0.10 μB in its cell of 9 atoms, which counts as only a trace, so the final run had no spin."]}, "run_times": {"relaxation_and_ground_state": ["The learned potential PET-MAD, first guess at the structure, which DFT may not use (9 atoms): 13 s on 4 vCPUs (AMD EPYC).", "r²SCAN single point, 5 runs (9 atoms): from 13 s (250 k-points, light settings) to 28 s (250 k-points, spin-polarised, light settings) on 4 vCPUs (Intel Xeon), summing to 99 s.", "r²SCAN relaxation, 2 runs (9 atoms): 13 s (396 k-points, spin-polarised, 6 steps) and 18 s (686 k-points, 5 steps) on 16 vCPUs.", "r²SCAN single point with band energies (9 atoms, 432 k-points, bands at 158 k-points): 20 s on 16 vCPUs (Intel Xeon).", "Together these used 21 vCPU-minutes."]}}